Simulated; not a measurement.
{"material": "Sr₀.₅Pb₀.₅Zr₀.₂₅Sn₀.₇₅O₃/Sr₀.₅Pb₀.₅ZrO₃ on Sr₀.₅Pb₀.₅ZrO₃(001)", "family": "junctions of perovskite oxides", "design": {"substrate": "Sr0.5Pb0.5ZrO3", "face": "001", "first": "Sr0.5Pb0.5Zr0.25Sn0.75O3", "second": "Sr0.5Pb0.5ZrO3"}, "junction": "Sr₀.₅Pb₀.₅Zr₀.₂₅Sn₀.₇₅O₃/Sr₀.₅Pb₀.₅ZrO₃ on Sr₀.₅Pb₀.₅ZrO₃(001)", "structure": "perovskite", "substrate": "Sr₀.₅Pb₀.₅ZrO₃", "face": "(001)", "method": {"program": "dft", "version": "0.2.0 for most permittivities and relaxations of superlattices", "settings": "PAW at 520 eV. Each layer is relaxed in r²SCAN as a strained bulk crystal. Its band edges are those of a dielectric-dependent hybrid, which is PBE0 with its share of exact exchange set once to the inverse of the layer's electronic permittivity in r²SCAN. r²SCAN adds the shifts from a finer k-mesh and from spin–orbit coupling. The potentials at the atoms of an r²SCAN superlattice line up the two layers, whose middles are held while the interfaces relax, and the barriers are the mean of its two interfaces'."}, "check_against_measurements": {"summary": "The barrier for holes was compared with five measured junctions (Schafranek et al., 2011; Treske et al., 2015; Baniecki et al., 2017; Kim et al., 2019; Hoffmann et al., 2026), which are too few for a verdict. Two of the five are photoemission values that their authors think 0.3 and 0.4 eV too small, and two more junctions were left out since laboratories disagree. Its mean error was 0.58 eV in a value, more than the measured values' mean size of 0.34 eV, and 0.43 eV in a change between two junctions, which beats predicting no change (0.73 eV) only through one of the five. Two barriers calculated as 1.1 eV were measured as 0.16 and 0.30 eV, and one calculated as −0.54 eV as 0.15 eV. HSE06, which hadn't been chosen beforehand, did better on the same five, with 0.37 eV in a value and 0.16 eV in a change. The barrier for electrons did worse than predicting no change, with a mean error of 1.2 eV on six junctions, whose values were derived from valence offsets and gaps, or from tunnelling fits that their authors call underestimates (Kim et al., 2017 and 2019; Cho et al., 2021). Alloys and the gaps are unchecked.", "properties": {"barrier for holes": {"bar": "missed, with too few cases, an error in a change of 0.43 eV, against a bar of 0.35 and 0.73 for predicting no change, and an error in a value of 0.58 eV, against a bar of 0.17", "least_change_taken_as_resolved": "0.75 eV"}}, "failed": {"barrier for electrons": "an error in a change of 0.83 eV, against a bar of 0.13 and 0.27 for predicting no change"}}, "warnings": "An alloy is one small ordered cell, the interfaces are undoped, and the atoms don't vibrate. Whether a layer could be grown, or would relax its strain, separate or take another structure, is untested. Each bulk layer keeps a centre of inversion, so a ferroelectric is calculated unpolarised. The superlattice's free planes can polarise. In five junctions with a titanate, barring their moves in the plane changed the r²SCAN line-up by up to 0.05 eV. Relaxed in the DFT code's r²SCAN, eleven alloys' lattice constants lay from 0.1% below to 0.8% above the interpolated ones, so an alloy's strains can be out by that much. Two B cations in equal amounts are in rock-salt order, whose gap may be far from a random alloy's. The layers share an AO plane at one interface and a BO₂ plane at the other, and the barriers are the mean of the two. Those planes leave no charge even where the cations' valences differ, so any electron gas is left out.", "definitions": "The barrier for electrons is the second layer's conduction edge less the first's, and that for holes is the first's valence edge less the second's. Of the four methods, the last is the result, and the only one that the check against measurements speaks of. The substrate only sets the lattice in the plane. Strain is positive under tension, against a lattice that in an alloy is interpolated linearly between calculated ones.", "barriers_from_the_first_layer_into_the_second_eV": {"r²SCAN": {"electrons": 0.487, "holes": -0.236}, "HSE06": {"electrons": 0.577, "holes": -0.306}, "dielectric-dependent hybrid": {"electrons": 0.549, "holes": -0.347}, "that hybrid with spin–orbit coupling": {"electrons": 0.391, "holes": -0.347}}, "calculated_alignment": "staggered (type II)", "layers": [{"material": "Sr₀.₅Pb₀.₅Zr₀.₂₅Sn₀.₇₅O₃", "is_an_ordered_model_of_an_alloy": true, "strains_along_the_cell_vectors_in_the_plane_percent": [1.15, 1.15], "principal_strains_in_the_plane_percent": [1.15, 1.15], "strain_along_the_growth_percent": -0.98, "mean_bonds_A": {"Zr–O": 2.098, "Sn–O": 2.074}, "mean_B_O_B_angles_degrees": {"in the plane": 160.5, "across the plane": 157.1}, "electronic_permittivity_r2scan": 4.75, "share_of_exact_exchange": 0.21, "orbitals_of_the_edges_r2scan": {"valence": {"O 2s": 0.007, "O 2p": 0.727, "Sn 5p": 0.013, "Pb 6s": 0.249}, "conduction": {"O 2s": 0.143, "O 2p": 0.272, "Zr 5s": 0.016, "Zr 4d": 0.015, "Sn 5s": 0.495, "Sr 5s": 0.02, "Pb 6s": 0.027, "Pb 6p": 0.008}}, "gap_eV": {"r²SCAN": 3.177, "HSE06": 3.9, "dielectric-dependent hybrid": 4.289, "that hybrid with spin–orbit coupling": 4.266}, "structure_before_relaxing_A": {"symbols": ["O", "O", "O", "O", "O", "O", "O", "O", "O", "O", "O", "O", "Zr", "Sn", "Sn", "Sn", "Sr", "Pb", "Sr", "Pb"], "cell": [[5.829, 0.0, 0.0], [0.0, 5.829, 0.0], [0.0, 0.0, 8.094506]], "positions": [[1.311525, 1.602975, -0.202365], [4.226025, 1.311525, 0.202365], [1.602975, 4.517475, -0.202365], [4.517475, 4.226025, 0.202365], [0.291446, 0.0, 2.023626], [2.623054, 2.9145, 2.023626], [1.311525, 1.602975, 4.249618], [4.226025, 1.311525, 3.844888], [1.602975, 4.517475, 4.249618], [4.517475, 4.226025, 3.844888], [-0.291446, 0.0, 6.070879], [3.205946, 2.9145, 6.070879], [0.0, 0.0, 0.0], [2.9145, 2.9145, 0.0], [0.0, 0.0, 4.047253], [2.9145, 2.9145, 4.047253], [2.9145, 0.0, 2.023626], [0.0, 2.9145, 2.023626], [2.9145, 0.0, 6.070879], [0.0, 2.9145, 6.070879]]}, "structure_after_relaxing_A": {"symbols": ["O", "O", "O", "O", "O", "O", "O", "O", "O", "O", "O", "O", "Zr", "Sn", "Sn", "Sn", "Sr", "Pb", "Sr", "Pb"], "cell": [[5.829, 0.0, 0.0], [-0.0, 5.829, 0.0], [0.002474, 0.014406, 8.070102]], "positions": [[1.377418, 1.578963, 7.766024], [4.211459, 1.323188, 0.271465], [1.620014, 4.520218, 7.798637], [4.454056, 4.264443, 0.304079], [0.393161, 0.033472, 2.043525], [2.499195, 2.990957, 2.03028], [1.34349, 1.58209, 4.36347], [4.218335, 1.318192, 3.726398], [1.613139, 4.525214, 4.343704], [4.487984, 4.261316, 3.706632], [5.438313, -0.019065, 6.026577], [3.332279, 2.852449, 6.039822], [-0.0, 0.0, 0.0], [2.9145, 2.9145, -0.0], [0.001237, 0.007203, 4.035051], [2.915737, 2.921703, 4.035051], [2.931298, -0.119632, 2.021941], [-0.082965, 2.854924, 2.040262], [2.900176, 0.134038, 6.048162], [0.085439, 2.988482, 6.02984]]}}, {"material": "Sr₀.₅Pb₀.₅ZrO₃", "is_an_ordered_model_of_an_alloy": true, "strains_along_the_cell_vectors_in_the_plane_percent": [0.0, 0.0], "principal_strains_in_the_plane_percent": [-0.0, -0.0], "strain_along_the_growth_percent": -0.02, "mean_bonds_A": {"Zr–O": 2.104}, "mean_B_O_B_angles_degrees": {"in the plane": 156.7, "across the plane": 156.7}, "electronic_permittivity_r2scan": 5.03, "share_of_exact_exchange": 0.199, "orbitals_of_the_edges_r2scan": {"valence": {"O 2p": 0.769, "Pb 6s": 0.223}, "conduction": {"O 2s": 0.007, "O 2p": 0.017, "Zr 4d": 0.914, "Pb 6p": 0.059}}, "gap_eV": {"r²SCAN": 3.428, "HSE06": 4.171, "dielectric-dependent hybrid": 4.491, "that hybrid with spin–orbit coupling": 4.31}, "structure_before_relaxing_A": {"symbols": ["O", "O", "O", "O", "O", "O", "O", "O", "O", "O", "O", "O", "Zr", "Zr", "Zr", "Zr", "Sr", "Pb", "Sr", "Pb"], "cell": [[5.829, 0.0, 0.0], [0.0, 5.829, 0.0], [0.0, 0.0, 8.243]], "positions": [[1.311525, 1.602975, -0.206086], [4.226025, 1.311525, 0.206086], [1.602975, 4.517475, -0.206086], [4.517475, 4.226025, 0.206086], [0.291434, 0.0, 2.06075], [2.623066, 2.9145, 2.06075], [1.311525, 1.602975, 4.327586], [4.226025, 1.311525, 3.915414], [1.602975, 4.517475, 4.327586], [4.517475, 4.226025, 3.915414], [-0.291434, 0.0, 6.18225], [3.205934, 2.9145, 6.18225], [0.0, 0.0, 0.0], [2.9145, 2.9145, 0.0], [0.0, 0.0, 4.1215], [2.9145, 2.9145, 4.1215], [2.9145, 0.0, 2.06075], [0.0, 2.9145, 2.06075], [2.9145, 0.0, 6.18225], [0.0, 2.9145, 6.18225]]}, "structure_after_relaxing_A": {"symbols": ["O", "O", "O", "O", "O", "O", "O", "O", "O", "O", "O", "O", "Zr", "Zr", "Zr", "Zr", "Sr", "Pb", "Sr", "Pb"], "cell": [[5.829, 0.0, 0.0], [0.0, 5.829, 0.0], [0.0, 0.0, 8.241311]], "positions": [[1.281213, 1.635212, 7.886947], [4.148702, 1.237045, 0.275885], [1.680298, 4.591955, 7.965426], [4.547787, 4.193788, 0.354364], [0.420765, 0.078386, 2.060328], [2.498506, 2.981388, 2.060328], [1.281213, 1.635212, 4.47502], [4.148702, 1.237045, 3.84477], [1.680298, 4.591955, 4.396541], [4.547787, 4.193788, 3.766291], [5.408235, -0.078386, 6.180983], [3.330494, 2.847612, 6.180983], [0.0, -0.0, -0.0], [2.9145, 2.9145, -0.0], [0.0, -0.0, 4.120655], [2.9145, 2.9145, 4.120655], [2.942526, -0.152872, 2.060328], [-0.050668, 2.826402, 2.060328], [2.886474, 0.152872, 6.180983], [0.050668, 3.002598, 6.180983]]}}], "superlattice": {"thicknesses_A": {"Sr₀.₅Pb₀.₅Zr₀.₂₅Sn₀.₇₅O₃": 22.2, "Sr₀.₅Pb₀.₅ZrO₃": 26.8}, "atoms_held": [1, 3, 6, 8, 11, 14, 17, 20, 23, 26, 29, 31, 34, 36, 39, 42, 45, 48, 51, 53, 56, 59, 63, 66, 70, 73, 76, 79, 82, 85, 89, 92, 95, 98, 102, 105, 108, 111, 115, 118], "structure_before_relaxing_A": {"symbols": ["O", "O", "O", "O", "O", "O", "O", "O", "O", "O", "O", "O", "O", "O", "O", "O", "O", "O", "O", "O", "O", "O", "O", "O", "O", "O", "O", "O", "O", "O", "O", "O", "O", "Zr", "Zr", "Zr", "Sn", "Sn", "Sn", "Sn", "Sn", "Sn", "Sn", "Sn", "Sr", "Sr", "Sr", "Pb", "Pb", "Pb", "Sr", "Sr", "Pb", "Pb", "Pb", "O", "O", "O", "O", "O", "O", "O", "O", "O", "O", "O", "O", "O", "O", "O", "O", "O", "O", "O", "O", "O", "O", "O", "O", "O", "O", "O", "O", "O", "O", "O", "O", "O", "O", "O", "O", "O", "O", "O", "Zr", "Zr", "Zr", "Zr", "Zr", "Zr", "Zr", "Zr", "Zr", "Zr", "Zr", "Zr", "Zr", "Sr", "Sr", "Sr", "Pb", "Pb", "Pb", "Sr", "Sr", "Sr", "Sr", "Pb", "Pb", "Pb"], "cell": [[5.829, 0.0, 0.0], [-0.0, 5.829, 0.0], [0.006804, 0.039616, 48.977041]], "positions": [[1.381748, 1.604173, 48.672963], [1.377418, 1.578963, 7.766024], [1.379892, 1.593369, 15.836126], [4.213933, 1.337594, 8.341567], [4.216407, 1.352, 16.411669], [1.624344, 4.545428, 48.705576], [1.620014, 4.520218, 7.798637], [1.622488, 4.534624, 15.868739], [4.45653, 4.278849, 8.374181], [4.459004, 4.293255, 16.444283], [0.393161, 0.033472, 2.043525], [0.395635, 0.047878, 10.113627], [0.398109, 0.062284, 18.183729], [2.499195, 2.990957, 2.03028], [2.501669, 3.005363, 10.100382], [2.504143, 3.019769, 18.170484], [1.34349, 1.58209, 4.36347], [1.345964, 1.596496, 12.433572], [1.348438, 1.610902, 20.503674], [4.218335, 1.318192, 3.726398], [4.220809, 1.332598, 11.7965], [4.223283, 1.347004, 19.866602], [1.613139, 4.525214, 4.343704], [1.615613, 4.53962, 12.413806], [1.618087, 4.554026, 20.483908], [4.487984, 4.261316, 3.706632], [4.490458, 4.275722, 11.776734], [4.492932, 4.290128, 19.846836], [5.438313, 5.809935, 6.026577], [5.440787, 5.824341, 14.096679], [3.332279, 2.852449, 6.039822], [3.334753, 2.866855, 14.109924], [3.337227, 2.881261, 22.180026], [0.0, -0.0, -0.0], [0.002474, 0.014406, 8.070102], [0.004948, 0.028812, 16.140204], [2.916974, 2.928906, 8.070102], [2.919448, 2.943312, 16.140204], [0.001237, 0.007203, 4.035051], [0.003711, 0.021609, 12.105153], [0.006185, 0.036015, 20.175255], [2.915737, 2.921703, 4.035051], [2.918211, 2.936109, 12.105153], [2.920685, 2.950515, 20.175255], [2.931298, 5.709368, 2.021941], [2.933772, 5.723774, 10.092043], [2.936246, 5.73818, 18.162145], [5.746035, 2.854924, 2.040262], [5.748509, 2.86933, 10.110364], [5.750983, 2.883736, 18.180466], [2.900176, 0.134038, 6.048162], [2.90265, 0.148444, 14.118264], [0.085439, 2.988482, 6.02984], [0.087913, 3.002888, 14.099942], [0.090387, 3.017294, 22.170044], [1.288016, 1.674829, 23.898744], [1.288016, 1.674829, 32.140055], [1.288016, 1.674828, 40.381366], [4.155505, 1.276661, 24.528993], [4.155505, 1.276661, 32.770304], [4.155505, 1.276662, 41.011615], [4.148702, 1.237045, 0.275885], [1.687101, 4.631571, 23.977223], [1.687101, 4.631571, 32.218534], [1.687101, 4.631571, 40.459845], [4.55459, 4.233404, 24.607472], [4.55459, 4.233404, 32.848783], [4.55459, 4.233404, 41.090094], [4.547787, 4.193788, 0.354364], [0.427569, 0.118003, 26.313436], [0.427568, 0.118003, 34.554747], [0.427569, 0.118003, 42.796058], [2.50531, 3.021004, 26.313436], [2.50531, 3.021004, 34.554747], [2.50531, 3.021004, 42.796058], [1.288016, 1.674829, 28.728128], [1.288016, 1.674829, 36.969439], [1.288016, 1.674829, 45.21075], [4.155505, 1.276661, 28.097878], [4.155505, 1.276661, 36.339189], [4.155505, 1.276661, 44.5805], [1.687101, 4.631571, 28.649649], [1.687101, 4.631571, 36.89096], [1.687101, 4.631571, 45.132271], [4.55459, 4.233404, 28.019399], [4.55459, 4.233404, 36.26071], [4.55459, 4.233404, 44.502021], [5.415039, 5.79023, 22.19278], [5.415039, 5.79023, 30.434091], [5.415039, 5.79023, 38.675402], [5.415039, 5.790231, 46.916713], [3.337297, 2.887229, 30.434091], [3.337297, 2.887229, 38.675402], [3.337297, 2.887229, 46.916713], [0.006804, 0.039617, 24.253108], [0.006804, 0.039617, 32.494419], [0.006804, 0.039617, 40.73573], [2.921303, 2.954116, 24.253108], [2.921303, 2.954116, 32.494419], [2.921303, 2.954116, 40.73573], [2.9145, 2.9145, 0.0], [0.006804, 0.039617, 28.373763], [0.006804, 0.039617, 36.615074], [0.006804, 0.039617, 44.856385], [2.921303, 2.954116, 28.373763], [2.921303, 2.954116, 36.615074], [2.921303, 2.954116, 44.856385], [2.94933, 5.715744, 26.313436], [2.949329, 5.715744, 34.554747], [2.949329, 5.715744, 42.796058], [5.785136, 2.866018, 26.313436], [5.785136, 2.866018, 34.554747], [5.785136, 2.866018, 42.796058], [2.893278, 0.192489, 22.19278], [2.893277, 0.192489, 30.434091], [2.893278, 0.192489, 38.675402], [2.893277, 0.192489, 46.916713], [0.057472, 3.042214, 30.434091], [0.057472, 3.042214, 38.675402], [0.057472, 3.042214, 46.916713]]}, "structure_after_relaxing_A": {"symbols": ["O", "O", "O", "O", "O", "O", "O", "O", "O", "O", "O", "O", "O", "O", "O", "O", "O", "O", "O", "O", "O", "O", "O", "O", "O", "O", "O", "O", "O", "O", "O", "O", "O", "Zr", "Zr", "Zr", "Sn", "Sn", "Sn", "Sn", "Sn", "Sn", "Sn", "Sn", "Sr", "Sr", "Sr", "Pb", "Pb", "Pb", "Sr", "Sr", "Pb", "Pb", "Pb", "O", "O", "O", "O", "O", "O", "O", "O", "O", "O", "O", "O", "O", "O", "O", "O", "O", "O", "O", "O", "O", "O", "O", "O", "O", "O", "O", "O", "O", "O", "O", "O", "O", "O", "O", "O", "O", "O", "O", "Zr", "Zr", "Zr", "Zr", "Zr", "Zr", "Zr", "Zr", "Zr", "Zr", "Zr", "Zr", "Zr", "Sr", "Sr", "Sr", "Pb", "Pb", "Pb", "Sr", "Sr", "Sr", "Sr", "Pb", "Pb", "Pb"], "cell": [[5.829, 0.0, 0.0], [0.0, 5.829, 0.0], [0.006804, 0.039616, 48.977041]], "positions": [[1.296425, 1.65594, 48.609628], [1.377418, 1.578963, 7.766024], [1.377741, 1.5941, 15.836907], [4.213933, 1.337594, 8.341567], [4.213135, 1.349085, 16.411317], [1.677113, 4.618934, 48.683447], [1.620014, 4.520218, 7.798637], [1.623728, 4.535758, 15.873282], [4.45653, 4.278849, 8.374181], [4.460266, 4.289982, 16.445806], [0.401065, 0.024703, 2.040229], [0.395635, 0.047878, 10.113627], [0.394468, 0.060612, 18.190502], [2.547961, 2.976802, 2.045149], [2.501669, 3.005363, 10.100382], [2.501732, 3.014311, 18.172395], [1.349047, 1.574663, 4.385182], [1.345964, 1.596496, 12.433572], [1.340284, 1.611453, 20.516693], [4.218962, 1.312919, 3.737065], [4.220809, 1.332598, 11.7965], [4.216609, 1.339952, 19.873645], [1.614956, 4.524448, 4.348421], [1.615613, 4.53962, 12.413806], [1.611342, 4.551021, 20.489995], [4.494116, 4.256917, 3.706231], [4.490458, 4.275722, 11.776734], [4.489936, 4.289136, 19.83911], [5.439165, 5.803708, 6.028068], [5.440787, 5.824341, 14.096679], [3.336866, 2.859663, 6.045338], [3.334753, 2.866855, 14.109924], [3.292705, 2.889414, 22.180549], [-0.009484, 0.007502, -0.022745], [0.002474, 0.014406, 8.070102], [0.004242, 0.029224, 16.144891], [2.916974, 2.928906, 8.070102], [2.918721, 2.941946, 16.140572], [0.008222, 0.010557, 4.034682], [0.003711, 0.021609, 12.105153], [-0.003141, 0.035155, 20.188622], [2.912236, 2.915767, 4.048867], [2.918211, 2.936109, 12.105153], [2.922324, 2.949726, 20.174558], [2.938727, 5.69611, 2.037235], [2.933772, 5.723774, 10.092043], [2.932621, 5.737567, 18.163634], [5.726145, 2.877356, 2.059843], [5.748509, 2.86933, 10.110364], [5.750227, 2.889092, 18.181054], [2.904346, 0.129699, 6.053527], [2.90265, 0.148444, 14.118264], [0.087518, 2.991736, 6.038185], [0.087913, 3.002888, 14.099942], [0.10453, 3.026182, 22.165757], [1.294292, 1.672613, 23.920595], [1.288016, 1.674829, 32.140055], [1.286395, 1.6745, 40.377521], [4.160912, 1.279346, 24.519889], [4.155505, 1.276661, 32.770304], [4.153169, 1.274035, 41.010645], [4.145087, 1.227709, 0.24113], [1.685291, 4.629433, 23.985632], [1.687101, 4.631571, 32.218534], [1.685343, 4.629866, 40.454774], [4.550871, 4.24155, 24.596555], [4.55459, 4.233404, 32.848783], [4.554442, 4.231659, 41.085746], [4.54727, 4.183739, 0.30981], [0.423847, 0.114355, 26.307615], [0.427568, 0.118003, 34.554747], [0.428822, 0.108585, 42.790217], [2.511895, 3.021314, 26.305632], [2.50531, 3.021004, 34.554747], [2.503555, 3.022082, 42.790667], [1.289021, 1.674835, 28.721666], [1.288016, 1.674829, 36.969439], [1.292825, 1.66409, 45.201898], [4.155335, 1.276512, 28.095032], [4.155505, 1.276661, 36.339189], [4.156555, 1.275181, 44.571558], [1.686405, 4.63125, 28.64398], [1.687101, 4.631571, 36.89096], [1.678325, 4.621474, 45.126837], [4.55545, 4.233949, 28.016876], [4.55459, 4.233404, 36.26071], [4.549823, 4.232213, 44.494495], [5.433113, 5.818895, 22.18614], [5.416124, 5.79091, 30.431821], [5.415039, 5.79023, 38.675402], [5.411199, 5.765897, 46.905528], [3.336426, 2.888242, 30.431287], [3.337297, 2.887229, 38.675402], [3.339818, 2.885563, 46.906918], [0.011214, 0.041236, 24.254417], [0.006804, 0.039617, 32.494419], [0.005961, 0.038655, 40.732395], [2.925451, 2.952932, 24.248143], [2.921303, 2.954116, 32.494419], [2.920349, 2.951839, 40.732697], [2.904404, 2.91328, -0.018385], [0.0055, 0.041114, 28.371492], [0.006804, 0.039617, 36.615074], [0.006743, 0.040056, 44.845091], [2.923192, 2.955147, 28.369696], [2.921303, 2.954116, 36.615074], [2.916345, 2.948213, 44.848974], [2.949094, 5.718668, 26.305565], [2.949329, 5.715744, 34.554747], [2.949469, 5.710314, 42.792397], [5.790953, 2.875813, 26.300922], [5.785136, 2.866018, 34.554747], [5.7825, 2.872661, 42.792589], [2.891232, 0.175521, 22.192192], [2.892047, 0.192402, 30.431078], [2.893278, 0.192489, 38.675402], [2.889007, 0.18857, 46.907492], [0.057319, 3.039921, 30.43007], [0.057472, 3.042214, 38.675402], [0.04408, 3.065201, 46.912197]]}}, "run_times": ["r²SCAN relaxation of a strained layer in the DFT code, 4 runs (20 atoms): 25 to 127 s each on 16 vCPUs (AMD EPYC, Intel Xeon).", "r²SCAN bands and permittivity of a strained layer in the DFT code, 2 runs (20 atoms): 75 to 88 s each on 16 vCPUs (AMD EPYC).", "r²SCAN, HSE06, dielectric-dependent hybrid and spin–orbit levels of a strained layer in the DFT code, 2 runs (20 atoms): 150 to 202 s each on 16 vCPUs (AMD EPYC).", "r²SCAN relaxation of the superlattice (120 atoms): 138 s on 16 vCPUs (AMD EPYC)."]}